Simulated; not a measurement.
{"formula": "AgAuCl4", "space_group": "C2/c", "property": "point defect", "of": {"defect": "F on Cl's site", "site": ["Cl", "8f", 0.1206, 0.016, 0.4087]}, "method": {"name": "DD-RSH-CAM supercell at one k-point, with the atoms held where r²SCAN+rVV10 left them after a search in PBEsol, and corrected for its size", "program": "VASP 6.6.1, with our DFT code for the band gap and the permittivities, and pydefect 0.10.1 for the correction"}, "notes": ["Charges from +2 to −2 were calculated, in a supercell of 60 atoms whose images lie 11.8 Å apart. There, at one mean-value k-point, away from Γ, VASP relaxed 16 defect structures with PBEsol, and then, with r²SCAN+rVV10, the best at each charge that the defect held. A relaxation stops, often at its first step in the second functional, once it is predicted to gain under 4 meV more in the first or 8 meV in the second, and that gain is counted. One that runs out of steps may have up to 50 meV left. The size correction (after Kumagai and Oba) uses a static permittivity of 5.8 to 8.4 by axis. Of two sites it is on the one that is lowest at a charge of 0, by 0.00 eV in PBEsol. Its other charges were started only there, and on another site its levels may differ.", "An electron that might trap itself beside it wasn't sought. Only the nearest neighbours are listed, so longer bonds may be left out.", "The remaining notes are on the crystal's structure and ground state.", "r²SCAN+rVV10 puts Cu's and Ag's filled d levels too high, so such a compound's gap is typically 1 to 2 eV too narrow, and can close."], "caution": "Some of these results are doubtful; see the notes after them.", "values": {"host_band_gap_eV": 2.89, "stable_charges": [1, 0], "transition_levels": [{"charges": "+1/0", "above_valence_band_eV": 0.36, "below_conduction_band_eV": 2.53}]}, "structure": {"cell": {"a": 12.405, "b": 4.024, "c": 13.041, "beta": 117.84}, "sites": [["Ag", "4e", 0, 0.4836, 0.25], ["Au", "4a", 0, 0, 0], ["Cl", "8f", 0.1206, 0.016, 0.4087], ["Cl", "8f", 0.1404, 0.3197, 0.6502]], "relaxed_in": "r²SCAN+rVV10", "starting_structure": "a measured one from the Crystallography Open Database"}, "ground_state": {"method": "r²SCAN+rVV10", "program": "our DFT code", "energy_above_hull_meV_per_atom": 0, "magnetic_order": "none"}, "notes_on_the_results": {"notes": ["VASP then ran DD-RSH-CAM on four of the defect's structures and on the perfect cell, with the atoms held. Those are the states that were stable in r²SCAN or might become so, and the hybrid hasn't tested any other charge. The valence-band top is the perfect cell's highest level, moved by r²SCAN's step from its k-point to the true top, and the gap of 2.9 eV is DD-RSH-CAM's by our DFT code. These values leave out spin–orbit coupling, which widens the ground state's gap by 0.03 eV. DD-RSH-CAM's share of exact exchange falls from 100% at short range to 21% at long range, which is the inverse of the crystal's electronic permittivity, and is half way between at 0.4 Å. Where a band edge is made of d levels whose shell isn't full, DD-RSH-CAM's gap can be far too wide: by 1 to 3 eV in the monoxides from MnO to NiO (Liu et al., 2020, J. Phys.: Condens. Matter 32, 015502). In our tests it is 0.7 eV too wide in TiO₂, whose shell is empty, and in LiCoO₂, whose cobalt has no moment, it is 6.5 eV where HSE06 gives 4.2.", "As the Fermi level rises through the gap, the defect's charge goes from +1 to 0. (+1/0) lies 0.36 eV above the valence-band top and 2.53 eV below the conduction-band bottom. No negative state was found to be stable in the gap.", "Counting from the valence-band top, the study from r²SCAN+rVV10's energies, in HSE06's gap of 1.8 eV, has (+1/0) at 0.17 eV. That puts (+1/0) 1.60 eV below HSE06's conduction-band bottom. That study's energy at a charge of +1 isn't plain r²SCAN's, whose self-interaction tends to spread a carrier. The trapped hole's energy is taken from its orbital, as calculated in the same structure without that carrier.", "At a charge of 0, it has 1 Au at 1.99 Å and 2 Ag at 2.53 to 2.78 Å, where Cl had 1 Au at 2.31 Å and 2 Ag at 2.68 to 2.87 Å, and lies 0.4 Å off the site. At a charge of +1, with one unpaired electron and 44% of the atoms' spin on one Ag, it has 1 Au at 2.00 Å and 2 Ag at 2.53 to 2.77 Å, where Cl had 1 Au at 2.31 Å and 2 Ag at 2.68 to 2.87 Å, and lies 0.4 Å off the site.", "In DD-RSH-CAM some of the charge is in a band at a charge of −1 and −2, so those are left out.", "At a charge of 0, DD-RSH-CAM leaves a force of 0.9 eV/Å, net of any in the perfect cell, on an atom, so that state might gain up to some tenths of an eV by relaxing."], "on_the_method": {"known_error": "This sort of defect wasn't checked systematically, but donors' levels deeper than 0.1 eV were 0.4 eV from measured ones on average, and anion vacancies' 0.2 eV."}}, "run_times": {"this_property": ["Our DFT code, r²SCAN DFPT permittivity and Born charges with their ground state (12 atoms, 162 k-points, further k-points of its own for the field's response): 59 s on 16 vCPUs (AMD EPYC).", "Our DFT code, RPA@r²SCAN dielectric matrix at one q-point with its ground state (12 atoms, 3 k-points, 1,201 empty bands, 150 eV screening cutoff): 24 s on 16 vCPUs (Intel Xeon).", "Our DFT code, DD-RSH-CAM single point (12 atoms, 64 k-points): 3.2 min on 16 vCPUs (Intel Xeon).", "Our DFT code, DD-RSH-CAM's screened stand-in single point with band energies (12 atoms, 64 k-points, bands at 1 k-point): 3.1 min on 16 vCPUs (Intel Xeon).", "Our DFT code, r²SCAN single point, 2 runs (12 atoms): 18 s (36 k-points) and 40 s (162 k-points) on 4 vCPUs (AMD EPYC).", "Our DFT code, r²SCAN single point with band energies (12 atoms, 108 k-points, bands at 146 k-points): 13 s on 16 vCPUs (AMD EPYC).", "Our DFT code, r²SCAN single point with band energies (12 atoms, 108 k-points, bands at 5 k-points): 27 s on 4 vCPUs (AMD EPYC).", "Our DFT code, HSE06 single point with band energies (12 atoms, 64 k-points, bands at 1 k-point): 3.6 min on 16 vCPUs (Intel Xeon).", "Our DFT code, r²SCAN single point with band energies (12 atoms, 100 k-points, bands at 4 k-points): 12 s on 4 vCPUs (Intel Xeon).", "Our DFT code, r²SCAN DFPT Γ-point phonons, permittivity and Born charges with their ground state (12 atoms, 162 k-points, further k-points of its own for the field's response): 90 s on 16 vCPUs (Intel Xeon).", "pydefect, finite-size charge corrections, 22 runs: 1 to 3 s each on 4 vCPUs, summing to 59 s.", "Its runs, timed or not, include those on the perfect crystal, and the semilocal search for the defect's structures."]}}